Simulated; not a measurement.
{"formula": "CrPdAs", "space_group": "Pnma", "property": "relaxed structure and formation energy", "method": {"name": "r²SCAN", "program": "dft", "known_error": "On magnetic metals in our tests, it missed measured formation enthalpies by 0.08 eV per atom and volumes by 2% on average. Its competing phases and elements may have used any of our builds. Put on one zero, their energies agreed within 0.13 meV per atom in nine of ten, but about one magnetic run in fifty ended in another state."}, "notes": ["A learned potential took the relaxation's first steps, and DFT finished it. No distortion of lower symmetry was looked for, except any that an order of spins or orbitals brings, so the crystal may be unstable against one.", "The hull is built from a list of measured and predicted phases of these elements, in the same method. Most of those were relaxed by a learned potential and then loosely by DFT, which in a few left the potential's cell as it was.", "In our tests the cohesive energies of 22 transition metals missed by 0.4 eV per atom on average, and a compound carries its elements' errors in proportion.", "The states at the Fermi level are averaged over about 0.1 eV.", "r²SCAN puts the magnetic metals Cr, Fe and Co too low in energy beside many of their compounds, so one that has been made can seem unstable, most of all where that element is among its competing phases. In our tests, the formation energies of CoSb, Co₂P, Zr₂Co, HfCo₂, FeGe, FeSi and Cr₃Si lay about 0.1 to 0.2 eV per atom above measured ones, but those of Pt's alloys with Cr or Fe (CrPt₃, FePt, FePt₃ and Fe₃Pt) lay about as far below.", "r²SCAN can give a metal moments that are too large, or that the real one lacks, and can choose the wrong order.", "r²SCAN's large moments on Cr made several metals' volumes over 5% too large in our tests."], "structure": {"cell": {"a": 6.452, "b": 3.781, "c": 7.638}, "sites": [["Cr", "4c", 0.0416, 0.25, 0.1727], ["Pd", "4c", 0.1422, 0.25, 0.5649], ["As", "4c", 0.2351, 0.25, 0.8734]], "relaxed_in": "r²SCAN", "before_relaxation": {"source": "a calculated one from the Open Quantum Materials Database", "space_group": "Pnma", "cell": {"a": 6.301, "b": 3.838, "c": 7.649}, "sites": [["Cr", "4c", 0.039, 0.25, 0.1733], ["Pd", "4c", 0.1431, 0.25, 0.5647], ["As", "4c", 0.2309, 0.25, 0.8756]]}}, "values": {"formation_energy_eV_per_atom": -0.339, "energy_above_hull_meV_per_atom": 17, "cohesive_energy_eV_per_atom": 3.82, "band_gap_eV": 0.0, "states_at_fermi_level_per_eV_per_atom": 0.28, "unenhanced_sommerfeld_coefficient_mJ_per_K2_per_mol_of_atoms": 0.65, "density_g_per_cm3": 8.32, "volume_Å3_per_atom": 15.53, "magnetic_order": "ferromagnetic", "kind_of_order_is_decided_in_this_method": true, "net_moment_μB_per_formula_unit": 3.15, "dimensions_of_bonding": 3, "is_polar": false, "nearest_neighbours_Å": {"Pd–As": 2.43, "Cr–As": 2.61}, "neighbours": {"Cr": "5 As (1 at 2.61, 2 at 2.62 and 2 at 2.83 Å) and 6 Pd at 2.90 to 3.15 Å", "Pd": "4 As (1 at 2.43, 2 at 2.52 and 1 at 2.67 Å), 2 Pd at 2.82 Å and 6 Cr at 2.90 to 3.15 Å [PdAs₄ tetrahedron, angles 94 to 119°]", "As": "4 Pd (1 at 2.43, 2 at 2.52 and 1 at 2.67 Å) and 5 Cr (1 at 2.61, 2 at 2.62 and 2 at 2.83 Å)"}, "shortest_distances_of_other_pairs_Å": {"Cr–Cr": 3.29}, "lowest_mixture_of_other_formulas": [{"formula": "CrAs", "space_group": "P6_3/mmc", "share_of_atoms": 0.533, "formation_energy_eV_per_atom": -0.404, "structure_is_from": "the Materials Project"}, {"formula": "CrPd5As", "space_group": "P4/mmm", "share_of_atoms": 0.467, "formation_energy_eV_per_atom": -0.302, "structure_is_from": "OQMD"}], "energy_above_that_mixture_meV_per_atom": 17}, "notes_on_the_results": {"notes": ["Through its 5 As, Cr shares edges with 6 Cr and 6 Pd, and corners with 8 Cr (Cr–As–Cr 136 to 139°) and 8 Pd. Through its 4 As, Pd shares edges with 6 Cr and 2 Pd, and corners with 8 Cr and 8 Pd (Pd–As–Pd 97 to 130°).", "The formation energy is relative to antiferromagnetic bcc Cr, fcc Pd (ferromagnetic in r²SCAN, unlike the real metal; the moments lower that metal by about 10 meV per Pd atom) and black As (not its usual form).", "Another structure of this formula, one from the Materials Project in space group P-62m, lies 16 meV per atom below the crystal. That structure has a formation energy of −0.355 eV per atom and 15.7 Å³ per atom, and is listed with 9 atoms in its primitive cell. On its own mesh of k-points, that structure's gap is zero in r²SCAN (a full calculation may find another magnetic order, and a gap that differs by about 1 eV).", "Its electrons could fill whole bands, but these overlap the next by at least 1.56 eV."]}, "run_times": {"relaxation_and_ground_state": ["The learned potential PET-OMat, first guess at the structure, which DFT may not use (12 atoms): 11 s on 4 vCPUs (AMD EPYC).", "r²SCAN single point (12 atoms, 54 k-points, spin-polarised): 15 s on 4 vCPUs (AMD EPYC).", "r²SCAN single point, 15 runs (spin-polarised): from 10 s (12 atoms, 240 k-points, light settings) to 39 s (24 atoms, 135 k-points, light settings) on 16 vCPUs, summing to 5.5 min.", "r²SCAN relaxation, 3 runs (spin-polarised): from 21 s (12 atoms, 200 k-points, 6 steps) to 47 s (24 atoms, 120 k-points, 7 steps) on 16 vCPUs (AMD EPYC), summing to 98 s.", "r²SCAN single point with band energies (12 atoms, 480 k-points, bands at 204 k-points, spin-polarised): 26 s on 16 vCPUs (AMD EPYC).", "Together these used 2.0 vCPU-hours."]}}